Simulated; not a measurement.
{"formula": "InAs", "crystal": "InAs", "space_group": "F-43m", "property": "how much a point defect lowers the lattice thermal conductivity", "of": {"defect": "Sn on As's site", "site": "4c (0.25, 0.25, 0.25)", "charge": 1, "unpaired_electrons": 2, "guest's_distance_from_that_site_in_r²SCAN_Å": 0.02, "masses_amu": {"Sn": 118.7, "As": 74.9}, "1e20_per_cm3_as_percent_of_the_atoms": 0.29}, "series": ["Defects on As's site in InAs, at a charge of +1, as scatterers of heat", "Sn on As's site in InAs, at each charge, as a scatterer of heat", "Sn on As's site in different crystals, at a charge of +1, as a scatterer of heat"], "method": {"programs": "VASP 6.6.1 for the forces, phono3py 4.13 for three-phonon scattering and the Boltzmann equation, FourPhonon 1.3 for four-phonon scattering, and our own scripts for the sum over the three lowest branches, isotope scattering (by Tamura's formula), relaxations, force constants and T-matrix", "steps": ["The defect's spin and starting structure were taken from a separate search of ours in VASP, among several structures.", "It was relaxed in r²SCAN in supercells of 64 and 216 sites, and from r²SCAN's structure in HSE06 and in PBEsol in 64, each at that method's own lattice constants, in a uniform background charge, with its spin held. Since one k-point can distort a defect in the small supercell, r²SCAN relaxed it there with 4 symmetric ones, and the force that one alone then leaves was taken out of the other two methods' relaxations. Its distances and stretching constants are given for the large supercell in r²SCAN, and for the small one in the other two. ", "In each of those, force constants were calculated for the guest and its first neighbours, and for any far-moved or spin-bearing atoms and their neighbours, by moves of ±0.02 Å, with symmetry used for equivalent atoms. In r²SCAN's small supercell that was done for the nearest 17 atoms, out to about the second neighbours, and every method takes the outer ones' part from there. HSE06 and PBEsol take the change from the small supercell to the large one from r²SCAN. Further out, to about 12 Å, the change in the force constants comes from the defect's strain and the pure crystal's third-order constants.", "Each phonon's rate of scattering is the T-matrix's, which holds to all orders for one defect in an endless crystal (after Mingo and others, 2010). It's averaged over the defect's orientations, multiplied by the concentration, and added to the phonon's other rates. A rate that is given for a frequency is a weighted mean over the phonons within about 12% of it, each scaled to it as the fourth power (or within about 20% and as the square, for the pure crystal's). So near a sharp resonance it can be far from the rate at that very frequency. Mass and bonds interfere, so their separate parts don't add up to the whole. A resonance here is a frequency at which one scattering channel's phase shift rises through an odd multiple of π/2, where that channel scatters as strongly as it can. It may be sharp or very broad, and is counted only if the shift goes on by at least 0.1π before it falls back. The shifts are found with the crystal's spectrum smoothed over about 0.2% of its highest frequency, so a resonance that needs a sharper feature of that spectrum, such as a flat band's edge, isn't counted. In 200 tests on coarser grids of frequencies and wavevectors, 96% gave the same result within 3%. In the others the lowest resonance moved by up to 60%, or was found on only one grid.", "The pure crystal was relaxed in each method, at 0 K and with no thermal expansion. HSE06's was relaxed in r²SCAN with the hybrid's change in the forces and stress added, as found in a supercell of 64 atoms.", "Its harmonic force constants come from moving each atom by ±0.02 Å, in r²SCAN in a supercell of 216 atoms. HSE06's and PBEsol's are those, plus the method's own difference from r²SCAN in 64 atoms. Each supercell has one k-point, away from Γ, and a cutoff of 420 eV. The host's In has its d shell in the PAW core. The dipoles' long-range part has VASP's Born charges in PBEsol, and the electronic permittivity in HSE06 from our DFT code. It's multiplied by 1.01 in HSE06 and 0.86 in PBEsol, as fitted to their distant force constants.", "Its third- and fourth-order constants were fitted to the forces in small, randomly shaken supercells, in r²SCAN and in PBEsol. HSE06 has no fit of its own. It takes r²SCAN's, with the third order multiplied by 1.03, the ratio of the two methods' cubic forces in one shaken supercell.", "The conductivity is the lattice's alone, with three-phonon, four-phonon and natural isotope scattering, and is a mean over directions unless one is named. Relaxation times were summed over a mesh of 29,791 wavevectors, except in the three lowest branches, which our own script summed over 6,000 distinct ones that crowd towards Γ. There the three- and four-phonon rates are interpolated, with the three-phonon ones near Γ calculated on meshes two and four times as fine. For longer waves than were calculated, both are taken to fall as the square of the frequency. What the full solution of the Boltzmann equation adds to the relaxation times' result was taken from a mesh of 9,261 wavevectors, and the tunnelling between branches was added."], "known_error": "This method missed our pass mark against measurements at 300 K. For 11 impurities that give few free carriers, r²SCAN's added thermal resistivity is typically off by a factor of 1.6, either way, where the mark was 1.5. The worst three are off by 2.5 to 3, and the conductivity itself typically by 22%. Of 21 pairs of their samples that differ clearly, 15 are in the right order. A twelfth impurity gave no result. It's much worse for dopants that give free carriers. For five in Si, 3C-SiC and GaN, the measured added resistivity is typically four times r²SCAN's, and can be far more, probably because the carriers' own scattering is left out. So these values aren't those of a crystal with that many free carriers. The change in the force constants is cut off beyond the nearest atoms, in every method alike. Against r²SCAN's own forces for a frozen sound wave, on ten dopants, that put the bonds' part of the scattering off by about 10% in the middle of the acoustic band, and by a typical factor of 1.5 (2.7 at worst) at the lowest frequencies tested, either way. Against published calculations of 12 defects, r²SCAN's added resistivity is within 40% for nine. For three shallow dopants it's about two to four times smaller than theirs, which we haven't explained."}, "results": {"r²SCAN": {"mean_conductivity_at_300_K_without_free_carriers_W_per_m_K": {"pure": 25.3, "1e17 per cm³": 25.2, "1e18 per cm³": 24.7, "1e19 per cm³": 21.2, "1e20 per cm³": 13.1, "1e21 per cm³": 6.19}, "defects_per_cm3_that_lower_it_by": {"a tenth": 5.2e+18, "half": 1.1e+20}, "with_1e20_defects_per_cm3": {"fall_at_300_K_percent": 48, "added_thermal_resistivity_at_300_K_m_K_per_kW": 37, "conductivity_at_300_K_with_part_of_the_scattering_W_per_m_K": {"the change of mass alone": 23.2, "the change of the bonds alone": 13.7}, "other_conductivities_W_per_m_K": {"at 200 K": {"pure": 42.9, "with_defects": 18.3}, "at 400 K": {"pure": 17.5, "with_defects": 10.2}, "at 600 K": {"pure": 10.3, "with_defects": 7.06}, "with boundaries that limit free paths to 20 nm, at 300 K": {"pure": 3.37, "with_defects": 2.42}, "with boundaries that limit free paths to 100 nm, at 300 K": {"pure": 7.73, "with_defects": 4.42}, "with boundaries that limit free paths to 1000 nm, at 300 K": {"pure": 16.4, "with_defects": 7.76}}, "below_which_half_of_the_heat_is_carried_by_relaxation_times_at_300_K": {"frequency_THz": {"pure": 1.1}, "free_path_nm": {"pure": 420}}, "mean_scattering_rates_of_phonons_at_300_K_per_ns": {"0.5 THz": {"by_the_defects": 0.27, "by_their_mass_alone": 0.0096, "by_their_bonds_alone": 0.26, "in_the_pure_crystal": 2.8}, "1 THz": {"by_the_defects": 19, "by_their_mass_alone": 0.29, "by_their_bonds_alone": 16, "in_the_pure_crystal": 5.0}, "1.5 THz": {"by_the_defects": 77, "by_their_mass_alone": 4.3, "by_their_bonds_alone": 73, "in_the_pure_crystal": 29}, "2 THz": {"by_the_defects": 65, "by_their_mass_alone": 2.0, "by_their_bonds_alone": 62, "in_the_pure_crystal": 100}}}, "lowest_resonance": {"frequency_THz": 1.4}, "the_guest's_neighbours": [{"to": "1 In", "distance_Å": 2.74, "stretching_constant_eV_per_Å2": 6.7}, {"to": "3 In", "distance_Å": 2.8, "stretching_constant_eV_per_Å2": 3.8}], "As's_neighbours_in_the_pure_crystal": [{"to": "4 In", "distance_Å": 2.65, "stretching_constant_eV_per_Å2": 5.2}], "principal_stiffnesses_against_moving_that_atom_alone_eV_per_Å2": {"Sn": [6.2, 6.2, 9.3], "As in the pure crystal": [9.4, 9.4, 9.4]}}, "HSE06": {"mean_conductivity_at_300_K_without_free_carriers_W_per_m_K": {"pure": 28.4, "1e17 per cm³": 28.3, "1e18 per cm³": 27.6, "1e19 per cm³": 23.2, "1e20 per cm³": 13.8, "1e21 per cm³": 6.5}, "defects_per_cm3_that_lower_it_by": {"a tenth": 4.1e+18, "half": 9.1e+19}, "with_1e20_defects_per_cm3": {"fall_at_300_K_percent": 51, "added_thermal_resistivity_at_300_K_m_K_per_kW": 37, "conductivity_at_300_K_with_part_of_the_scattering_W_per_m_K": {"the change of mass alone": 26.0, "the change of the bonds alone": 14.6}, "other_conductivities_W_per_m_K": {"at 200 K": {"pure": 47.7, "with_defects": 19.3}, "at 400 K": {"pure": 19.9, "with_defects": 10.9}, "at 600 K": {"pure": 11.9, "with_defects": 7.63}, "with boundaries that limit free paths to 20 nm, at 300 K": {"pure": 3.5, "with_defects": 2.46}, "with boundaries that limit free paths to 100 nm, at 300 K": {"pure": 8.21, "with_defects": 4.49}, "with boundaries that limit free paths to 1000 nm, at 300 K": {"pure": 18.0, "with_defects": 7.96}}, "below_which_half_of_the_heat_is_carried_by_relaxation_times_at_300_K": {"frequency_THz": {"pure": 1.1}, "free_path_nm": {"pure": 470}}, "mean_scattering_rates_of_phonons_at_300_K_per_ns": {"0.5 THz": {"by_the_defects": 0.24, "by_their_mass_alone": 0.0084, "by_their_bonds_alone": 0.23, "in_the_pure_crystal": 2.5}, "1 THz": {"by_the_defects": 16, "by_their_mass_alone": 0.23, "by_their_bonds_alone": 14, "in_the_pure_crystal": 4.1}, "1.5 THz": {"by_the_defects": 91, "by_their_mass_alone": 3.7, "by_their_bonds_alone": 80, "in_the_pure_crystal": 23}, "2 THz": {"by_the_defects": 55, "by_their_mass_alone": 2.3, "by_their_bonds_alone": 53, "in_the_pure_crystal": 88}}}, "lowest_resonance": {"frequency_THz": 1.5}, "the_guest's_neighbours": [{"to": "1 In", "distance_Å": 2.79, "stretching_constant_eV_per_Å2": 5.7}, {"to": "3 In", "distance_Å": 2.82, "stretching_constant_eV_per_Å2": 3.6}], "As's_neighbours_in_the_pure_crystal": [{"to": "4 In", "distance_Å": 2.65, "stretching_constant_eV_per_Å2": 5.3}], "principal_stiffnesses_against_moving_that_atom_alone_eV_per_Å2": {"Sn": [5.3, 5.3, 9.4], "As in the pure crystal": [9.8, 9.8, 9.8]}}, "PBEsol": {"mean_conductivity_at_300_K_without_free_carriers_W_per_m_K": {"pure": 21.6, "1e17 per cm³": 21.5, "1e18 per cm³": 21.1, "1e19 per cm³": 18.6, "1e20 per cm³": 11.9, "1e21 per cm³": 5.92}, "defects_per_cm3_that_lower_it_by": {"a tenth": 6.5e+18, "half": 1.4e+20}, "with_1e20_defects_per_cm3": {"fall_at_300_K_percent": 45, "added_thermal_resistivity_at_300_K_m_K_per_kW": 37, "conductivity_at_300_K_with_part_of_the_scattering_W_per_m_K": {"the change of mass alone": 19.9, "the change of the bonds alone": 12.6}, "other_conductivities_W_per_m_K": {"at 200 K": {"pure": 37.1, "with_defects": 17.0}, "at 400 K": {"pure": 14.6, "with_defects": 9.15}, "at 600 K": {"pure": 8.51, "with_defects": 6.19}, "with boundaries that limit free paths to 20 nm, at 300 K": {"pure": 3.21, "with_defects": 2.33}, "with boundaries that limit free paths to 100 nm, at 300 K": {"pure": 7.06, "with_defects": 4.19}, "with boundaries that limit free paths to 1000 nm, at 300 K": {"pure": 14.2, "with_defects": 7.24}}, "below_which_half_of_the_heat_is_carried_by_relaxation_times_at_300_K": {"frequency_THz": {"pure": 1.0}, "free_path_nm": {"pure": 360}}, "mean_scattering_rates_of_phonons_at_300_K_per_ns": {"0.5 THz": {"by_the_defects": 0.35, "by_their_mass_alone": 0.012, "by_their_bonds_alone": 0.33, "in_the_pure_crystal": 3.2}, "1 THz": {"by_the_defects": 31, "by_their_mass_alone": 0.44, "by_their_bonds_alone": 21, "in_the_pure_crystal": 7.5}, "1.5 THz": {"by_the_defects": 70, "by_their_mass_alone": 4.3, "by_their_bonds_alone": 71, "in_the_pure_crystal": 40}, "2 THz": {"by_the_defects": 71, "by_their_mass_alone": 2.2, "by_their_bonds_alone": 69, "in_the_pure_crystal": 110}}}, "lowest_resonance": {"frequency_THz": 1.2}, "the_guest's_neighbours": [{"to": "3 In", "distance_Å": 2.76, "stretching_constant_eV_per_Å2": 4.8}, {"to": "1 In", "distance_Å": 2.79, "stretching_constant_eV_per_Å2": 5.4}], "As's_neighbours_in_the_pure_crystal": [{"to": "4 In", "distance_Å": 2.65, "stretching_constant_eV_per_Å2": 5.2}], "principal_stiffnesses_against_moving_that_atom_alone_eV_per_Å2": {"Sn": [6.9, 6.9, 8.8], "As in the pure crystal": [9.1, 9.1, 9.1]}}}, "agreement": "At 300 K, 1e20 of these defects per cm³ lower the mean conductivity by 48% in r²SCAN, 51% in HSE06 and 45% in PBEsol. So the methods agree closely on the added resistivity, whose largest value is 1.01 times the smallest. Beside that of the As that it replaces, the guest's mean stiffness is 24% lower in r²SCAN, 32% lower in HSE06 and 17% lower in PBEsol. In every method the change of the bonds alone scatters more than that of mass. The lowest resonance is at 1.4 THz in r²SCAN, 1.5 THz in HSE06 and 1.2 THz in PBEsol.", "structure": {"host": {"cell_in_Å": {"r²SCAN": {"a": 6.131}, "HSE06": {"a": 6.109}, "PBEsol": {"a": 6.123}}, "sites_in_r²SCAN": [["In", "4a", 0.0, 0.0, 0.0], ["As", "4c", 0.25, 0.25, 0.25]], "starting_structure": "a measured one from the Crystallography Open Database"}, "the_guest's_place_in_r²SCAN_as_fractions_of_the_cell": [0.252, 0.252, 0.248], "nearby_atoms_in_r²SCAN_in_Å_from_the_guest_with_x_along_a_and_y_in_the_plane_of_a_and_b": [["Sn", 0.0, 0.0, 0.0], ["In", 1.58, 1.58, -1.58], ["In", -1.64, -1.64, -1.57], ["In", 1.57, -1.64, 1.64], ["In", -1.64, 1.57, 1.64], ["As", -3.1, -0.01, -3.07], ["As", 3.07, -0.01, 3.1], ["As", 3.07, -3.1, 0.01], ["As", -0.01, -3.1, -3.07], ["As", -3.1, 3.07, 0.01], ["As", -0.01, 3.07, 3.1], ["As", 3.09, 3.09, 0.0], ["As", 0.0, 3.09, -3.09], ["As", 3.09, 0.0, -3.09], ["As", -3.13, -3.13, 0.02], ["As", -0.02, -3.13, 3.13], ["As", -3.13, -0.02, 3.13]]}, "notes": {"on all the methods": ["These values are for this defect alone, spread at random, with no clusters or precipitates. The higher concentrations may be far more than the crystal can dissolve.", "A charged defect comes with free carriers or with other defects that balance its charge, and their own scattering is left out, as is any heat that carriers conduct. For a shallow dopant, the free carriers can scatter more than the dopant does.", "The charge's pull on the ions is included only within the supercell. In 16 tests in r²SCAN, carrying it on to 11 Å by Coulomb's law typically raised the added resistivity by about 10% (from −4 to +21%), so it's probably a little low here, unless other charges screen that pull. The rates at the lowest frequencies typically rose by half, and at most nearly threefold, while some others fell. In 56 more tests it moved the lowest resonance by over 10% in about a tenth, and at most by a factor of two.", "Scattering by the defect's spin, or by its hopping between equivalent distortions, is left out.", "Spin–orbit coupling is left out.", "In r²SCAN, the added resistivity at 1e20 per cm³ changes by 2% without the finest mesh of wavevectors, by relaxation times, and by 12% if the second neighbours' own force constants come from the strain alone.", "The pure crystal's band gap closes, or nearly so, at Γ in r²SCAN and PBEsol. The supercells' k-points avoid Γ, and have a gap.", "The pure crystal's own force constants and scattering rates were calculated once beforehand, in 125 core-hours, which the runs below leave out.", "VASP prints its BRMIX warning once in a charged cell's first, rough run, since that starts from neutral atoms' density. That one is harmless."], "on r²SCAN": ["Its highest filled level lies only 0.24 eV below the lowest empty one of that spin. The force constants are sensitive to that gap, and phonons may also scatter by exciting the electrons, which is left out."]}, "run_times": ["r²SCAN relaxation in VASP, 10 runs (64 to 216 atoms): 837 to 3,097 s each on 32 vCPUs (AMD EPYC, Intel Xeon).", "r²SCAN relaxation in VASP (64 atoms): 104 s on 16 vCPUs (AMD EPYC).", "r²SCAN force constants in VASP, 2 runs (64 atoms): 834 to 1,669 s each on 16 vCPUs (AMD EPYC).", "the change in the force constants, and the supercell's stability, 4 runs: 1 to 2 s each on 4 vCPUs (AMD EPYC, Intel Xeon).", "r²SCAN force constants in VASP, 3 runs (216 atoms): 2,860 to 3,894 s each on 32 vCPUs (AMD EPYC, Intel Xeon).", "the T-matrix, and the Boltzmann equation in phono3py, 3 runs: 351 to 480 s each on 16 vCPUs (AMD EPYC, Intel Xeon).", "the scattering's phase shifts, for any resonances, 3 runs: 95 to 120 s each on 16 vCPUs (AMD EPYC).", "HSE06 relaxation in VASP (64 atoms): 923 s on 32 vCPUs (Intel Xeon).", "HSE06 single point, with the orbitals' phases, in VASP (64 atoms): 345 s on 32 vCPUs (Intel Xeon).", "HSE06 force constants in VASP, 2 runs (64 atoms): 981 to 1,443 s each on 32 vCPUs (Intel Xeon).", "PBEsol relaxation in VASP (64 atoms): 326 s on 16 vCPUs (AMD EPYC).", "PBEsol force constants in VASP (64 atoms): 836 s on 16 vCPUs (Intel Xeon)."]}